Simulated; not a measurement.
{"material": "Ca2Zn3Sn6", "space_group": "Cmcm (63)", "method": "Plane-wave PAW DFT in our DFT code, on a perfect, fully ordered crystal, which may really be disordered, or stable only at another pressure or temperature. The main method, r²SCAN, relaxed it at 0 K within its space group, and searched its primitive cell for a lower electronic or magnetic state. Its Fermi surface is in r²SCAN, PBEsol, LAK (the meta-GGA of Lebeda, Aschebrock and Kümmel), HSE06 and r²SCAN with spin–orbit coupling, all from that structure and any moments, with no further search. Spin–orbit coupling is left out unless it's named. The interpolated bands were cut into sheets at a row of energies, for a thermal mean at 295 K, and Chambers's formula was summed over the electrons' semiclassical orbits on them, without magnetic breakdown. Except in any section on phonons, the scattering isn't calculated. Every state is assumed to have either the same mean free path λ or the same relaxation time, whose size then cancels from the weak-field Hall coefficient. In r²SCAN, PBEsol, LAK, HSE06 and r²SCAN with spin–orbit coupling the sheets are the program's coarser ones, since the run with the usual ones failed. The Hall tensors for assumed scattering in r²SCAN, PBEsol, LAK, HSE06 and r²SCAN with spin–orbit coupling, at 295 K, and any bands' parts of them, come instead from further runs, in which our own code summed the weak-field limit of Chambers's formula over the sheets' triangles, with no orbits. Those sheets were cut at the usual accuracy.", "definitions": "The Hall tensor R is that of E = (R B) × J, and is negative for electrons. Its mean is a third of its trace. The Hall density is 1/|eR|, from that mean, and counts the carriers only for a single round pocket. ρλ is the resistivity times an equal path, and its mean is that of the mean conductivity. The Hall mobility is the size of the mean R over the mean resistivity, so in an anisotropic metal it mixes directions. It's left out where the anisotropy is extreme, or puts it above the mobility for every choice of axes. The ballistic conductance is per area of the named plane. x lies along a, y in the plane of a and b, and z at right angles to both.", "tests": "Our tests, as shares of a Hall tensor's largest component (or of 0.5e-10 m³/C, if that is more), for assumed scattering: in the main method, finer meshes and sheets moved about 4,000 metals' tensors at 0 K by a median 0.3%, about one in 100 by over 10%, and the worst by 56%. Our own sum over the triangles stands in for the orbits where the usual sheets failed, where ρλ differs over tenfold between directions, or where the tensors at 0 and 295 K lie very far apart. In PBEsol, VASP with BoltzTraP2 repeated 131 cells of up to 8 atoms within a median 2.5% for equal paths and 5% for equal times, though a tenth were over about 20% off, and the worst 73%. The finer settings moved the mean transverse magnetoresistance at 100 T nm by a median 0.3% of itself and up to 20%, where it's over 0.001%. HSE06's k-mesh is twice as coarse as the others', and neither it nor the phonons' meshes were tested.", "lab_check": "Our Hall coefficients missed their lab check, which was fixed beforehand for equal paths. In 15 nonmagnetic compounds at room temperature, two of them silicides and none an aluminide, the main method's differed from the measured ones by a median 59%, with one sign wrong, and 5 of 14 elements' signs were wrong too. For equal times the compounds' differed by 57%, with no sign wrong. With the phonons' own scattering they differed by 39%, with no sign wrong, in the 14 that gave a value. Most of the measurements are of films or were read off figures, and three doubtful ones were left out. Other studies of three of our worst misses, which we looked for only afterwards, differ from those used by up to tenfold and lie nearer to ours, so these figures may overstate our errors up to twofold.", "doubts": ["Some of these results are doubtful; see the notes after them."], "with_the_phonons'_scattering": "Its phonons weren't calculated, so its stability is unchecked too.", "Hall_coefficient_at_295_K_for_assumed_scattering_1e-10_m3_C": {"r²SCAN": {"equal_mean_free_paths": {"field along a": 5.88, "field along b": -10.0, "field along c": 1.43, "mean": -0.903}, "equal_relaxation_times": {"field along a": 14.6, "field along b": -3.29, "field along c": 10.3, "mean": 7.19}}, "PBEsol": {"equal_mean_free_paths": {"field along a": 10.0, "field along b": -6.62, "field along c": 6.19, "mean": 3.19}, "equal_relaxation_times": {"field along a": 14.0, "field along b": -2.43, "field along c": 10.8, "mean": 7.46}}, "LAK": {"equal_mean_free_paths": {"field along a": 4.04, "field along b": -13.4, "field along c": -0.06, "mean": -3.15}, "equal_relaxation_times": {"field along a": 12.7, "field along b": -5.07, "field along c": 8.56, "mean": 5.41}}, "HSE06": {"equal_mean_free_paths": {"field along a": 2.64, "field along b": -11.6, "field along c": -1.45, "mean": -3.47}, "equal_relaxation_times": {"field along a": 13.1, "field along b": -3.77, "field along c": 8.96, "mean": 6.1}}, "r²SCAN with spin–orbit coupling": {"equal_mean_free_paths": {"field along a": 2.0, "field along b": -11.6, "field along c": -10.7, "mean": -6.77}, "equal_relaxation_times": {"field along a": 11.2, "field along b": -6.76, "field along c": 3.29, "mean": 2.59}}}, "its_mean_for_equal_paths": {"sign": "The methods disagree on its sign.", "range_across_methods_1e-10_m3_C": 9.96, "as_percent_of_their_mean_size": 280.0, "equal_times_give_the_opposite_sign_in": ["r²SCAN", "LAK", "HSE06", "r²SCAN with spin–orbit coupling"]}, "from_that_mean": {"PBEsol": {"sign": "as of holes", "Hall_density_1e22_per_cm3": 1.96, "Hall_density_per_atom": 0.481, "Hall_mobility_for_each_nm_of_path_cm2_V_s": 1.03}}, "by_band_in_r²SCAN_for_equal_paths": {"about": "The bands near the Fermi level, upwards in energy, but for those with next to no part. Two that a screw axis sticks together on a face of the zone count as one.", "bands": [{"percent_of_the_conductivity": 0.0, "part_of_the_mean_Hall_coefficient_1e-10_m3_C": 0.011}, {"percent_of_the_conductivity": 46.5, "part_of_the_mean_Hall_coefficient_1e-10_m3_C": 21.8}, {"percent_of_the_conductivity": 53.4, "part_of_the_mean_Hall_coefficient_1e-10_m3_C": -22.7}]}, "magnetoresistance": {"about": "The rise of the resistivity in a field, in % and to no finer than 0.001, for equal paths. It depends only on the field times the path. A mean is over fields and currents along x, y and z. These values have no lab check.", "transverse_mean": {"r²SCAN": {"100 T nm": 9.9, "1000 T nm": 190.0}, "PBEsol": {"100 T nm": 9.6, "1000 T nm": 180.0}, "LAK": {"100 T nm": 9.4, "1000 T nm": 180.0}, "HSE06": {"100 T nm": 10.0, "1000 T nm": 200.0}, "r²SCAN with spin–orbit coupling": {"100 T nm": 9.5, "1000 T nm": 210.0}}, "longitudinal_mean": {"r²SCAN": {"100 T nm": 4.4, "1000 T nm": 53.0}, "PBEsol": {"100 T nm": 4.6, "1000 T nm": 55.0}, "LAK": {"100 T nm": 4.3, "1000 T nm": 55.0}, "HSE06": {"100 T nm": 4.5, "1000 T nm": 54.0}, "r²SCAN with spin–orbit coupling": {"100 T nm": 3.6, "1000 T nm": 46.0}}, "in_r²SCAN_at_100_T_nm": {"field along x": {"current along x": 4.1, "current along y": 8.3, "current along z": 8.3}, "field along y": {"current along x": 14.0, "current along y": 5.2, "current along z": 12.0}, "field along z": {"current along x": 9.1, "current along y": 8.1, "current along z": 3.9}}}, "Fermi_surface": {"r²SCAN": {"rho_lambda_1e-16_ohm_m2": {"along a": 27.9, "along b": 49.4, "along c": 26.6, "mean": 32.1}, "mean_speed_1e5_m_s": 7.18, "ballistic_conductance_1e15_S_m2": {"(001)": 0.259, "(100)": 0.25, "(010)": 0.158, "(110)": 0.249, "(101)": 0.254, "(011)": 0.256, "(111)": 0.254}}, "PBEsol": {"rho_lambda_1e-16_ohm_m2": {"along a": 27.1, "along b": 46.8, "along c": 26.1, "mean": 31.1}, "mean_speed_1e5_m_s": 7.14, "ballistic_conductance_1e15_S_m2": {"(001)": 0.266, "(100)": 0.26, "(010)": 0.167, "(110)": 0.258, "(101)": 0.26, "(011)": 0.264, "(111)": 0.261}}, "LAK": {"rho_lambda_1e-16_ohm_m2": {"along a": 29.6, "along b": 47.2, "along c": 28.5, "mean": 33.3}, "mean_speed_1e5_m_s": 7.05, "ballistic_conductance_1e15_S_m2": {"(001)": 0.244, "(100)": 0.237, "(010)": 0.159, "(110)": 0.237, "(101)": 0.241, "(011)": 0.242, "(111)": 0.241}}, "HSE06": {"rho_lambda_1e-16_ohm_m2": {"along a": 28.3, "along b": 52.7, "along c": 27.1, "mean": 32.9}, "mean_speed_1e5_m_s": 7.73, "ballistic_conductance_1e15_S_m2": {"(001)": 0.255, "(100)": 0.247, "(010)": 0.149, "(110)": 0.245, "(101)": 0.249, "(011)": 0.252, "(111)": 0.249}}, "r²SCAN with spin–orbit coupling": {"rho_lambda_1e-16_ohm_m2": {"along a": 36.6, "along b": 65.9, "along c": 34.7, "mean": 42.1}, "mean_speed_1e5_m_s": 5.74, "ballistic_conductance_1e15_S_m2": {"(001)": 0.199, "(100)": 0.191, "(010)": 0.123, "(110)": 0.19, "(101)": 0.195, "(011)": 0.196, "(111)": 0.195}}}, "at_0_K": {"Hall_coefficient_1e-10_m3_C": {"r²SCAN": {"equal_mean_free_paths": {"field along a": 8.98, "field along b": -9.5, "field along c": 5.63, "mean": 1.71}, "equal_relaxation_times": {"field along a": 16.0, "field along b": -4.19, "field along c": 11.4, "mean": 7.73}}, "r²SCAN with spin–orbit coupling": {"equal_mean_free_paths": {"field along a": -2.7, "field along b": -15.0, "field along c": -27.2, "mean": -15.0}, "equal_relaxation_times": {"field along a": 10.8, "field along b": -10.7, "field along c": 0.665, "mean": 0.231}}}, "largest_change_of_a_component_with_finer_meshes_and_sheets_in_r²SCAN": {"equal_mean_free_paths": {"1e-10_m3_C": 0.08, "percent_of_the_largest_component": 0.8}, "equal_relaxation_times": {"1e-10_m3_C": 0.15, "percent_of_the_largest_component": 1.0}}}, "copper_calculated_likewise": {"Hall_coefficient_at_295_K_1e-10_m3_C": {"with_the_phonons'_scattering": {"r²SCAN": -0.399, "PBEsol": -0.389, "RPBE": -0.477}, "equal_mean_free_paths": {"r²SCAN": -0.357, "PBEsol": -0.358, "LAK": -0.35, "HSE06": -0.375}, "equal_relaxation_times": {"r²SCAN": -0.452, "PBEsol": -0.453, "LAK": -0.444, "HSE06": -0.472}}, "transverse_magnetoresistance_at_100_T_nm_percent": {"r²SCAN": 0.027, "PBEsol": 0.027, "LAK": 0.027, "HSE06": 0.028}}, "structure_in_r²SCAN": {"conventional_cell": {"lengths_A": [6.3652, 26.7334, 6.3619], "angles_deg": [90.0, 90.0, 90.0]}, "primitive_vectors_A": [[3.1826, -13.3667, 0.0], [3.1826, 13.3667, 0.0], [0.0, 0.0, 6.3619]], "fractional_sites": [["Ca", 0.9044, 0.0956, 0.25], ["Ca", 0.0956, 0.9044, 0.75], ["Ca", 0.5974, 0.4026, 0.25], ["Ca", 0.4026, 0.5974, 0.75], ["Zn", 0.149, 0.851, 0.25], ["Zn", 0.851, 0.149, 0.75], ["Zn", 0.2818, 0.2818, 0.0], ["Zn", 0.7182, 0.7182, 0.5], ["Zn", 0.7182, 0.7182, 0.0], ["Zn", 0.2818, 0.2818, 0.5], ["Sn", 0.4316, 0.5684, 0.25], ["Sn", 0.5684, 0.4316, 0.75], ["Sn", 0.0512, 0.9488, 0.25], ["Sn", 0.9488, 0.0512, 0.75], ["Sn", 0.9254, 0.5329, 0.5211], ["Sn", 0.0746, 0.4671, 0.0211], ["Sn", 0.4671, 0.0746, 0.9789], ["Sn", 0.5329, 0.9254, 0.4789], ["Sn", 0.0746, 0.4671, 0.4789], ["Sn", 0.9254, 0.5329, 0.9789], ["Sn", 0.5329, 0.9254, 0.0211], ["Sn", 0.4671, 0.0746, 0.5211]]}, "notes_on_the_results": {"doubts": ["The mean Hall coefficient's sign depends on the scattering: r²SCAN's for equal paths is the opposite of that for equal times, and so may be wrong.", "In r²SCAN its bands' parts of the mean Hall coefficient for equal paths nearly cancel, so unequal scattering could change even its sign."]}, "run_times": ["r²SCAN relaxation of the crystal, with a search for lower electronic states, in our DFT code (22 atoms): 726 s on 32 vCPUs (AMD EPYC 9755).", "r²SCAN Fermi sheets at 295 K, with their orbits in a magnetic field, in our DFT code, in which at least one calculation stopped for want of memory, 2 runs: 289 to 350 s each on 16 vCPUs (AMD EPYC, Intel Xeon).", "r²SCAN Fermi sheets at 295 K, with their orbits in a magnetic field, in our DFT code (22 atoms): 761 s on 32 vCPUs (Intel Xeon).", "r²SCAN Fermi sheets at 0 K, with their orbits in a magnetic field, in our DFT code, 2 runs (22 atoms): 379 to 387 s each on 16 vCPUs (AMD EPYC, Intel Xeon).", "PBEsol Fermi sheets at 295 K, with their orbits in a magnetic field, in our DFT code, in which at least one calculation stopped for want of memory, 2 runs: 354 to 409 s each on 16 vCPUs (Intel Xeon).", "PBEsol Fermi sheets at 295 K, with their orbits in a magnetic field, in our DFT code (22 atoms): 271 s on 32 vCPUs (Intel Xeon).", "LAK Fermi sheets at 295 K, with their orbits in a magnetic field, in our DFT code, in which at least one calculation stopped for want of memory: 422 s on 16 vCPUs (AMD EPYC).", "LAK Fermi sheets at 295 K, with their orbits in a magnetic field, in our DFT code (22 atoms): 484 s on 16 vCPUs (Intel Xeon).", "HSE06 Fermi sheets at 295 K, with their orbits in a magnetic field, in our DFT code, in which at least one calculation stopped for want of memory, 2 runs: 304 to 935 s each on 16 vCPUs (AMD EPYC, Intel Xeon).", "HSE06 Fermi sheets at 295 K, with their orbits in a magnetic field, in our DFT code (22 atoms): 326 s on 32 vCPUs (Intel Xeon).", "r²SCAN with spin–orbit coupling Fermi sheets at 295 K, with their orbits in a magnetic field, in our DFT code, in which at least one calculation stopped for want of memory: 1,263 s on 16 vCPUs (Intel Xeon).", "r²SCAN with spin–orbit coupling Fermi sheets at 295 K, with their orbits in a magnetic field, in our DFT code (22 atoms): 919 s on 16 vCPUs (Intel Xeon).", "r²SCAN with spin–orbit coupling Fermi sheets at 0 K, with their orbits in a magnetic field, in our DFT code, in which at least one calculation stopped for want of memory: 254 s on 16 vCPUs (Intel Xeon).", "r²SCAN with spin–orbit coupling Fermi sheets at 0 K, with their orbits in a magnetic field, in our DFT code (22 atoms): 250 s on 32 vCPUs (AMD EPYC).", "r²SCAN Fermi sheets at 295 K, for the sum over their triangles, in our DFT code (22 atoms): 4,160 s on 16 vCPUs (Intel Xeon).", "PBEsol Fermi sheets at 295 K, for the sum over their triangles, in our DFT code (22 atoms): 2,658 s on 16 vCPUs (AMD EPYC).", "LAK Fermi sheets at 295 K, for the sum over their triangles, in our DFT code (22 atoms): 4,359 s on 16 vCPUs (Intel Xeon).", "HSE06 Fermi sheets at 295 K, for the sum over their triangles, in our DFT code (22 atoms): 4,727 s on 16 vCPUs (AMD EPYC).", "r²SCAN with spin–orbit coupling Fermi sheets at 295 K, for the sum over their triangles, in our DFT code, in which at least one calculation stopped for want of memory: 189 s on 16 vCPUs (AMD EPYC).", "r²SCAN with spin–orbit coupling Fermi sheets at 295 K, for the sum over their triangles, in our DFT code (22 atoms): 3,827 s on 32 vCPUs (AMD EPYC)."]}